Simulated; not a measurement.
{"material": "amorphous Ga₂₂Sb₆Te₇₂", "family": "selector and phase-change alloys", "design": {"base": "Te", "second": "Sb", "second_percent": 6, "third": "Ga", "third_percent": 22, "fourth": null, "fourth_percent": 0}, "nominal_atomic_percent": {"Ga": 22.0, "Sb": 6.0, "Te": 72.0}, "method": "A learned potential (a NEP) cooled 6 melts of about 100 atoms (starting temperature 1200 K) at 0.7 K/ps, under 0.3 GPa, and another, PET-MAD, annealed them. r²SCAN+rVV10 then relaxed each glass's atoms and volume at 0 K. The melts were cooled under a load, which was chosen to bring six trial glasses near their measured densities. So fast a quench leaves more disorder than a real glass has, and the composition may really crystallise or unmix. The cells were relaxed in r²SCAN+rVV10 at one k-point, without spin, first by VASP and then more tightly by our DFT code, which moved a cell's atoms by up to 2.08 Å. The density, the neighbours, the spectrum and HSE06's levels are our DFT code's, of the cells as it left them. The moduli, the formation energy and any dielectric constant are VASP's, of the cells as VASP had left them. A cell counts as relaxed if no force is over 0.15 eV/Å. A learned potential proposes how the ions follow a strain or a field, and directions in which it slides are pinned. That can leave one cell's modulus a fifth too high. The moduli are Voigt's averages, an upper bound. Neighbours are counted within 0.4 Å of the sum of their covalent radii but not across four-membered rings, and their means are over the atoms. The mean bond length averages each kind of bond's median. The formation energy is from the elements' crystals and molecules, whose runs had their own cutoff and k-meshes, with no correction. The electrons' responses are plain r²SCAN's. The spectrum is our DFT code's, of independent electrons on a 2×2×2 mesh, with the empty bands raised by HSE06's shift. Tauc's line is fitted where α is 100,000 to 400,000 per cm. The index is at 1550 nm, from that spectrum alone. The index leaves out the defects' absorption, below the Tauc gap or under 0.25 eV in r²SCAN. From that cut up to the foot of the range of Tauc's fit, or to 0.2 eV above the cut if that is higher, ε₂ is capped by a curve of Tauc's form, (1 − cut/E)², which is scaled to meet the spectrum there, so that ε₂ falls to zero with no step. That shape is a choice. The index's standard error holds the cut and the cap still. A nearly gapless cell's index can be a fifth from the others'. The gap between a cell's HSE06 levels is left out where its gap at Γ in r²SCAN+rVV10 is under 0.25 eV, as such a cell may have a lower state with spin. In plain r²SCAN the mean gap of the cells whose HSE06 gaps are given is 0.61 eV at Γ, but 0.48 eV on the spectrum's mesh, so a gap at Γ can overstate a cell's band gap.", "check_against_measurements": {"summary": "Against measurements on chalcogenide films and glasses, this method's mean error, and its root-mean-square error in a change, were: density 3% low and 4% (32 cases, and 1 with no value); Young's modulus 14% low and 20% (32 cases); index 7% high and 11% (18 cases); dielectric constant κ 4% high and 24% (8 cases, and 2 with no value); Tauc gap 22% low and 29% (27 cases). Over amorphous materials of all sorts, they were 1% high and 2% for 50 bond lengths, and 1% high and 13% for 53 coordination numbers. Between like materials the Tauc gap did no better than predicting no change. There were too few cases to judge dielectric constant κ. No formation energy or thermal conductivity was compared. The check didn't have the cap on the spectrum, or our DFT code's relaxation, spectra and levels, so the errors with those are untested.", "properties": {"density": {"bar": "met", "least_change_taken_as_resolved": "10%"}, "Young's modulus": {"bar": "missed, with an error in a change of 20%, against a bar of 13% and 44% for predicting no change", "least_change_taken_as_resolved": "22%"}, "refractive index": {"bar": "missed, with an error in a change of 11%, against a bar of 3.5% and 22% for predicting no change", "least_change_taken_as_resolved": "13%"}, "mean bond length": {"bar": "missed, with an error in a change of 2.7% among films, against a bar of 2% and 22% for predicting no change", "least_change_taken_as_resolved": "4%"}, "mean coordination number": {"bar": "missed, with an error in a change of 13% (15% among films), against a bar of 10% and 69% for predicting no change", "least_change_taken_as_resolved": "17%"}}, "failed": {"Tauc gap, between like materials": "an error in a change of 29%, against a bar of 9% and 24% for predicting no change"}}, "density_g_per_cm3": {"mean": 5.488, "standard_error": 0.022, "cells": 6}, "youngs_modulus_gpa": null, "refractive_index": {"mean": 3.82, "standard_error": 0.031, "cells": 6}, "tauc_gap_ev": {"mean": 0.843, "standard_error": 0.025, "cells": 6}, "mean_coordination": {"mean": 2.827, "standard_error": 0.028, "cells": 6}, "mean_bond_length_angstrom": {"mean": 2.727, "standard_error": 0.006, "cells": 6}, "formation_energy_ev_per_atom": {"mean": -0.135, "standard_error": 0.003, "cells": 6}, "reuss_lower_bound_on_youngs_modulus_gpa": null, "neighbours": {"Ga": {"Te": {"number": 4.0, "median_distance_angstrom": 2.646}}, "Sb": {"Sb": {"number": 0.056, "median_distance_angstrom": 2.965}, "Te": {"number": 3.167, "median_distance_angstrom": 2.89}}, "Te": {"Ga": {"number": 1.222, "median_distance_angstrom": 2.646}, "Sb": {"number": 0.264, "median_distance_angstrom": 2.89}, "Te": {"number": 0.949, "median_distance_angstrom": 2.844}}}, "spectrum": {"note": "Near and below the gap it includes the defect states that so fast a quench leaves. There one cell's transition can dominate, and so coarse a mesh can exaggerate it.", "photon_energy_ev": [0.3, 0.8, 1.3, 1.8, 2.3, 2.8, 3.3, 3.8], "epsilon_2": [0.0, 1.911, 5.199, 9.987, 13.617, 14.359, 13.243, 11.315]}, "each_cells_hse06_gap_between_levels_at_gamma_ev": [0.656, 0.863, 1.092, 0.999, null, null], "hse06_shift_of_the_spectrum_ev": 0.329, "each_cells_refractive_index": [3.905, 3.736, 3.791, 3.747, 3.913, 3.827], "notes_on_the_results": {"why_null": "Values of youngs_modulus_gpa and reuss_lower_bound_on_youngs_modulus_gpa that aren't known to be sound are left out.", "remarks": ["Cell 1 gave no response to a field. The electrons didn't reach self-consistency.", "Cell 2 gave no response to a field. As VASP had left it, its gap in r²SCAN is under 0.25 eV, which is too narrow for a finite field.", "Cell 4 gave no response to a field. The electrons didn't reach self-consistency.", "HSE06's highest filled and lowest empty levels at Γ may be a defect's.", "HSE06's shift is how much further apart it puts the six levels on each side of the gap, on average, than r²SCAN does.", "Tauc's line is fitted to the cells' mean r²SCAN spectrum of independent electrons, raised by HSE06's shift, where α is 100,000 to 400,000 cm⁻¹.", "The cells that have a spectrum have a mean density of 5.488 g/cm³.", "The index depends on the place and the shape of its cut. With a linear ramp from 0.2 eV below the cut to 0.2 eV above it, in place of the cap, it would be 3.917."]}, "run_times": ["melt and quench on a learned NEP in LAMMPS, and an anneal on PET-MAD-S 1.6, 6 runs (100 atoms): 930 to 1,132 s each on 4 vCPUs (AMD EPYC).", "r²SCAN+rVV10 relaxation in our DFT code, 6 runs (100 atoms): 55 to 686 s each on 8 vCPUs (AMD EPYC, Intel Xeon).", "r²SCAN optical spectrum and HSE06 levels in our DFT code, 6 runs (100 atoms): 130 to 210 s each on 16 vCPUs (AMD EPYC, Intel Xeon)."]}